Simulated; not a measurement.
{"formula": "ZrNb3Ga2C2", "space_group": "P3m1", "property": "optical response and colour of a metal", "method": {"name": "r²SCAN", "program": "dft", "known_error": "In our tests on 21 metals, its reflectance near 633 nm missed the measured one by 4 percentage points in the median, but by 19 to 28 in copper, TiN and AuAl₂, and in an earlier test by 38 in VN."}, "notes": ["The spectrum is that of independent particles, without local fields or spin–orbit coupling. The free electrons' damping isn't calculated, but taken as 0.1 eV. The transitions between bands are smeared by 0.1 eV, and their lifetimes, which would smooth peaks and dips, are left out.", "A reflectance is a flat surface's at normal incidence, and the colour is that of its mirror reflection in daylight. They and ε are means over polarisations. The film is free-standing and has that mean ε, and the sunlight is AM1.5G. The sphere is far smaller than the wavelength, and a value for a range is a mean over photon energy.", "The lowest plasmon is taken as the first energy at which ε₁ rises through zero with an ε₂ under 2, or under 5 if that zero is sharp. The strongest peak of energy loss can lie far higher. Over 8 eV ε₁ often grazes zero, so the plasmon can be many eV wide, and another zero could have counted. Its energy hasn't been tested against measurement."], "structure": {"cell": {"a": 3.178, "c": 13.716}, "sites": [["Zr", "1a", 0, 0, 0], ["Nb", "1a", 0, 0, 0.3253], ["Nb", "1b", "1/3", "2/3", 0.5009], ["Nb", "1b", "1/3", "2/3", 0.8147], ["Ga", "1a", 0, 0, 0.6574], ["Ga", "1b", "1/3", "2/3", 0.1676], ["C", "1c", "2/3", "1/3", 0.4127], ["C", "1c", "2/3", "1/3", 0.9027]], "relaxed_in": "r²SCAN", "starting_structure": "a calculated one from the Open Quantum Materials Database"}, "values": {"unscreened_plasma_energy_of_free_electrons_eV": 3.55, "least_unscreened_plasma_energy_over_polarisations_eV": 2.84, "polarisation_of_plasmon_and_onset": "across c", "lowest_plasmon_eV": 18.63, "interband_onset_eV": null, "reflectance_percent": {"450 nm": 51, "550 nm": 48, "633 nm": 47, "650 nm": 48}, "permittivity_at_633_nm": {"ε1": 6.8, "ε2": 18}, "interband_ε2": {"0.5 eV": 44, "0.75 eV": 31, "1 eV": 31, "1.25 eV": 26, "1.5 eV": 22, "2 eV": 18, "3 eV": 17, "5 eV": 11}, "colour_CIELAB": {"L*": 75, "a*": 0, "b*": -3, "C*": 3}, "sunlight_absorbed_by_an_opaque_piece_percent": 47, "daylight_through_a_10_nm_film_percent": 23, "width_of_hyperbolic_range_eV": 0.0, "absorption_of_a_small_sphere_in_water_um2_per_um3": {"400 to 700 nm": 12, "700 to 1350 nm": 5.3}, "mean_interband_ε2_from_800_to_2500_nm": 29}, "ground_state": {"method": "r²SCAN", "program": "dft", "energy_above_hull_meV_per_atom": 26, "magnetic_order": "none"}, "notes_on_the_results": {"notes": ["The free electrons' plasma energy is 3.55 eV (3.9 across c and 2.8 along c). The plasmon is given for light polarised across c, where the crystal conducts best. That polarisation's ε₁ first rises through zero at 0.83 eV, but with an ε₂ of 37 that is too damped to count as a plasmon. The lowest zero that is sharp, or has little loss, is the plasmon at 18.63 eV.", "Up to 8 eV, the mean ε₂ of the transitions between bands has a local peak of 13 at 5.2 eV. For light polarised across c, the ε₂ of the transitions between bands is already over 1 at 0.3 eV, the lowest energy that is looked at, so no onset is given. A clear window, in which it stays under 1 just above the plasmon, is looked for only where the plasmon lies under 5 eV.", "The absorption of a small sphere of it in water has no strong, clear peak between 0.5 and 5 eV, but rises to 35 μm² per μm³ by 5 eV. The sphere's plasmon needs ε₁ near −3.5 and a small ε₂.", "From 5.94 eV to 6.62 eV, ε₁ is negative for one polarisation and positive for another, and that is the widest of several such stretches. But to count as hyperbolic it has to be larger in size than ε₂ in both, and no such range is 0.05 eV wide. Within that stretch it comes nearest at 6.44 eV, where ε is −2.5 + 9.2i across c and 2.6 + 13i along c."]}, "run_times": {"this_property": ["r²SCAN single point with independent-particle optics (8 atoms, 784 k-points, 101 bands, k·p interpolation between the k-points): 76 s on 4 vCPUs (AMD EPYC)."]}}